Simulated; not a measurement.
{"formula": "ZrPdAgIn", "space_group": "F-43m", "property": "Bader charges", "method": {"name": "r²SCAN, with Bader's analysis of the density", "program": "our DFT code", "known_error": "In our tests on over 100 crystals, our DFT code's and VASP's mean charges of an element differed by 0.01 e in the median, and by about 0.3 e at most, in perchlorates, where our DFT code's match a calculation with all the electrons."}, "notes": ["A Bader charge is not an oxidation state: in a salt it's usually smaller, and in an alloy it also counts how the atoms share the space.", "Our own script averages the atoms' charges, and gives any maximum of the density on a bond between two like atoms of a non-metal or metalloid to those atoms.", "Electrons between the atoms, as in an electride, count as an atom's unless the density has a maximum there."], "values": {"mean_charges_e": {"Zr": 1.61, "Pd": -1.12, "Ag": -0.66, "In": 0.17}, "mean_basin_volumes_Å3": {"Zr": 14.5, "Pd": 21.2, "Ag": 19.5, "In": 18.7}}, "structure": {"cell": {"a": 6.661}, "sites": [["Zr", "4a", 0, 0, 0], ["Pd", "4c", 0.25, 0.25, 0.25], ["Ag", "4d", 0.75, 0.75, 0.75], ["In", "4b", 0.5, 0.5, 0.5]], "relaxed_in": "r²SCAN", "starting_structure": "a calculated one from the Alexandria database"}, "ground_state": {"method": "r²SCAN", "program": "our DFT code", "energy_above_hull_meV_per_atom": 38, "magnetic_order": "none"}, "run_times": {"this_property": ["Our DFT code, r²SCAN single point with Bader charges (4 atoms, 14×14×14 k-mesh): 13 s on 4 vCPUs (AMD EPYC)."]}}